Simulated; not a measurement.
{"formula": "ScHfN2", "space_group": "P4/mmm", "property": "electron–phonon coupling and superconductivity", "method": {"name": "Harmonic phonons and their coupling to the electrons by linear response in PBEsol, with spin–orbit coupling, and then the isotropic Eliashberg equations, with an assumed μ* of 0.13, the conventional value (arXiv:cond-mat/9604124), which we take at the phonons' root mean square energy", "program": "dft", "known_error": "In our tests on 11 heavy superconductors it gave 0.4 to 3.4 times the measured transition temperatures, and typically 0.8 times."}, "notes": ["The mesh of phonons stands for a supercell 13 Å wide. The electrons' smearing of 0.4 eV, with which the phonons were calculated, can hide a weak charge-density wave. For the sums over the Fermi surface, the phonons and their coupling were interpolated onto a much denser mesh.", "Our own script gets the gap at 0 K, which is Δ and not 2Δ, from the isotropic transition by Mitrović's fit, the coherence length from that gap, and the penetration depth from λ and the plasma energy, as means over directions for a crystal without defects.", "It's in PBEsol since we don't run r²SCAN's linear response with spin–orbit coupling."], "caution": "Some of these results are doubtful; see the notes after them.", "structure": {"cell": {"a": 3.187, "c": 4.494}, "sites": [["Sc", "1a", 0, 0, 0], ["Hf", "1d", 0.5, 0.5, 0.5], ["N", "1b", 0, 0, 0.5], ["N", "1c", 0.5, 0.5, 0]], "relaxed_in": "r²SCAN", "starting_structure": "a calculated one from the Open Quantum Materials Database"}, "values": {"electron_phonon_coupling_lambda": 0.39, "lambda_by_the_element_that_moves": {"Sc": 0.08, "Hf": 0.12, "N": 0.18}, "three_lowest_branches_share_of_lambda_percent": 31, "most_strongly_coupled_share_of_the_zone_that_gives_half_of_lambda_percent": 39, "superconducting_temperature_K": 0.49, "superconducting_temperature_at_other_mu_star_K": {"0.10": 1.3, "0.16": 0.14}, "superconducting_temperature_anisotropic_K": 0.79, "superconducting_temperature_by_mcmillans_formula_K": 0.6, "superconducting_temperature_by_allen_and_dynes_formula_K": 0.61, "superconducting_gap_meV": 0.075, "london_penetration_depth_nm": 34, "coherence_length_nm": 2000, "sommerfeld_coefficient_with_phonon_enhancement_mJ_per_K2_per_mol_of_formula_units": 2.7, "states_of_both_spins_at_fermi_level_per_eV_per_atom": 0.21, "plasma_energy_eV": 6.8, "root_mean_square_fermi_speed_1e6_m_per_s": 0.98, "coupling_weighted_logarithmic_mean_phonon_energy_meV": 38, "coupling_weighted_root_mean_square_phonon_energy_meV": 48, "lambda_times_mean_square_phonon_energy_meV2": 900, "phonon_energy_below_which_half_of_lambda_lies_meV": 40, "highest_phonon_energy_meV": 75}, "ground_state": {"method": "r²SCAN", "program": "dft", "energy_above_hull_meV_per_atom": 0, "magnetic_order": "none"}, "notes_on_the_results": {"notes": ["The values aren't for the structure given, but for the one to which it relaxes again in PBEsol without spin–orbit coupling, where its volume is 1.8% smaller.", "The anisotropic transition temperature is from equations that let the gap vary over the Fermi surface, and follow the density of states away from the Fermi level. At a quarter of that temperature, the middle 90% of the states at the Fermi level have gaps of 0.055 to 0.156 meV, a spread of 109% of their mean. With a transition under 1 K, that spread is unsure, and isn't among the values.", "With an eighth of the points on the mesh for the Fermi surface, λ comes out 2% lower, and the transition within 0.1 K. The full mesh's density of states is within 3% of the converged one. The phonons' own mesh wasn't refined."]}, "run_times": {"this_property": ["PBEsol single point (4 atoms, 245 k-points): 4 s on 4 vCPUs (Intel Xeon Platinum 8488C).", "PBEsol relaxation, 2 runs (4 atoms): 5 s (768 k-points, 7 steps) and 13 s (4,500 k-points, 5 steps) on 4 vCPUs.", "PBEsol+SOC DFPT electron–phonon coupling with its ground state, Boltzmann resistivity and Eliashberg equations (4 atoms, 864 k-points, 32-point q-mesh, 16,384-point fine k- and q-mesh): 21 min on 60 vCPUs (AMD EPYC).", "Together these used 21 vCPU-hours."]}}